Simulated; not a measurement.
{"formula": "C10H12Br2O2", "space_group": "P-1", "property": "orbital make-up of the electronic states", "method": {"name": "r²SCAN+rVV10, with Löwdin's projections of the states", "program": "our DFT code", "known_error": "In our tests on 61 crystals, our DFT code and VASP agreed within 0.05 eV on a centre and 1 point on a share nine times in ten, but another choice of orbitals often changes a share by 10 to 60% of itself, and typically moves a centre by 0.1 eV, or by 0.3 for an early metal's d and 0.7 for a metal's p."}, "notes": ["Our DFT code projects the states on free atoms' orbitals, made orthogonal by Löwdin's method, and our own script averages over energy, so counts and shares are approximate.", "A shell's centre is the mean energy of the middle 80% of its filled states, over all its element's atoms, and its marks are the means around their 10% and 90% points. Its count includes its share of the bonds, so a formally empty shell has one too.", "What a shell has below the lowest energy that is counted, as in the 2s bands of N, O and F, is left out, so its count can be short.", "Energies are from the valence-band top, and states are counted down to −12 eV. A shell may have gaps between its marks, so its centre is a mean and needn't be a level. Weight in a distant band can pull a mark far out, and the centre too.", "The shares of the highest filled and the lowest empty state are means over any states that are degenerate with them. Those within 0.3 eV can differ, since a flatter band nearby can outweigh that state.", "The rest of the states lies in shells that aren't named, such as most elements' outer s, or in no orbital, as between the atoms.", "These states are calculated without spin–orbit coupling, which would split Br 4p.", "The remaining notes are on the crystal's structure and ground state.", "In a crystal of molecules, the gap in r²SCAN+rVV10 was typically 35 to 45% narrower than by G₀W₀ in our tests."], "values": {"filled_shells": {"C 2p": {"electrons_per_atom": 2.7, "centre_eV": -5.54, "lower_mark_eV": -9.0, "upper_mark_eV": -1.8}, "H 1s": {"electrons_per_atom": 0.6, "centre_eV": -5.77, "lower_mark_eV": -9.2, "upper_mark_eV": -3.0}, "O 2p": {"electrons_per_atom": 4.1, "centre_eV": -4.98, "lower_mark_eV": -8.4, "upper_mark_eV": -1.5}, "Br 4p": {"electrons_per_atom": 5.1, "centre_eV": -2.46, "lower_mark_eV": -5.2, "upper_mark_eV": -1.5}}, "shares_within_0.3_eV_of_the_valence_band_top_percent": {"C 2p": 58, "O 2p": 32, "Br 4p": 4, "H 1s": 4, "the rest": 1}, "shares_within_0.3_eV_of_the_conduction_band_bottom_percent": {"C 2p": 66, "Br 4p": 23, "H 1s": 1, "the rest": 9}, "shares_of_the_highest_filled_state_percent": {"C 2p": 59, "O 2p": 33, "H 1s": 4, "Br 4p": 3, "the rest": 1}, "shares_of_the_lowest_empty_state_percent": {"C 2p": 66, "Br 4p": 24, "H 1s": 1, "the rest": 9}}, "structure": {"cell": {"a": 4.324, "b": 7.615, "c": 16.263, "alpha": 93.35, "beta": 94.62, "gamma": 97.03}, "sites": [["C", "2i", 0.0236, 0.3126, 0.1955], ["C", "2i", 0.0364, 0.7263, 0.4445], ["C", "2i", 0.228, 0.2819, 0.7184], ["C", "2i", 0.2836, 0.45, 0.227], ["C", "2i", 0.3101, 0.332, 0.3685], ["C", "2i", 0.3265, 0.4101, 0.6655], ["C", "2i", 0.3697, 0.2872, 0.7985], ["C", "2i", 0.3657, 0.6804, 0.0382], ["C", "2i", 0.3899, 0.5792, 0.1738], ["C", "2i", 0.4245, 0.4563, 0.3082], ["H", "2i", 0.0626, 0.1481, 0.5533], ["H", "2i", 0.0374, 0.1781, 0.699], ["H", "2i", 0.0899, 0.7601, 0.7576], ["H", "2i", 0.0601, 0.2905, 0.3608], ["H", "2i", 0.1139, 0.6948, 0.5064], ["H", "2i", 0.149, 0.637, 0.8459], ["H", "2i", 0.2344, 0.7374, 0.4066], ["H", "2i", 0.2273, 0.64, 0.98], ["H", "2i", 0.2875, 0.1859, 0.8384], ["H", "2i", 0.3386, 0.8178, 0.0565], ["H", "2i", 0.3841, 0.3807, 0.4319], ["H", "2i", 0.3876, 0.3305, 0.9682], ["O", "2i", 0.1951, 0.4167, 0.5868], ["O", "2i", 0.2439, 0.5626, 0.0962], ["Br", "2i", 0.1732, 0.1213, 0.1244], ["Br", "2i", 0.4842, 0.0988, 0.3575]], "relaxed_in": "r²SCAN+rVV10", "starting_structure": "a measured one from the Crystallography Open Database"}, "ground_state": {"method": "r²SCAN+rVV10", "program": "our DFT code", "energy_above_hull_meV_per_atom": 207, "magnetic_order": "none"}, "run_times": {"this_property": ["Our DFT code, r²SCAN+rVV10 single point with density of states (52 atoms, 72 k-points, 416-point k-mesh for the density of states): 2.0 min on 16 vCPUs (AMD EPYC)."]}}